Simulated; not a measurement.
{"formula": "TiNb5Sn2", "space_group": "P-4m2", "property": "a calculation that gave no result", "of": {"calculation": "magnetocrystalline anisotropy", "settings": {"functional": "r2SCAN", "self-consistent": false}}, "method": {"name": "magnetocrystalline anisotropy, for the crystal as relaxed in r²SCAN", "program": "dft"}, "caution": "The crystal's structure or ground state is in some doubt; see the notes after the results.", "structure": {"cell": {"a": 5.273, "c": 5.336}, "sites": [["Ti", "1a", 0, 0, 0], ["Nb", "1d", 0, 0, 0.5], ["Nb", "4k", 0.246, 0.5, 0.2584], ["Sn", "2g", 0, 0.5, 0.7574]], "relaxed_in": "r²SCAN", "starting_structure": "a calculated one from the Open Quantum Materials Database"}, "ground_state": {"method": "r²SCAN", "program": "dft", "energy_above_hull_meV_per_atom": 23, "magnetic_order": "antiferromagnetic"}, "notes_on_the_results": {"notes": ["The anisotropy is not settled, since the spins' response to spin–orbit coupling could not be solved.", "The remaining notes are on the crystal's structure and ground state.", "DFT often gives a metal weak moments that the real one lacks, so this one's may not be real."]}, "run_times": {"this_calculation": ["r²SCAN single point with force-theorem magnetic anisotropy, stopped by an error (16 atoms, 5×5×5 k-mesh, spin-polarised): 77 s on 16 vCPUs (AMD EPYC)."]}}